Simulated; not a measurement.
{"step": "Mo(cyclo[C(CHCH3)CHCHCHCHCH])(PhEt)* → Mo(PhEt)* + cyclo[C(CHCH3)CHCHCHCHCH]*", "abbreviations": {"PhEt": "ethylbenzene, C8H10"}, "face": "Mo(321)", "about": "Part of a network of reactions for the thermal atomic layer deposition of Mo on itself. The slab was cut from the crystal at rev-vdW-DF2's lattice (a = 3.149 Å), and is 8.2 Å thick, with its lowest 45% of atoms held. It has narrow (110) terraces, between close-packed steps. In rev-vdW-DF2's tests of this slab with Cl, CO and an adatom, a finer k-mesh than the energies' moved an energy of adsorption by up to 0.02 eV (0.9%), a wider cell (where the site was the same) by 0.010 eV (0.5%), and more held layers by 0.007 eV (0.4%), where the percentages are of those energies' mean size.", "method": "Plane-wave PAW DFT in our DFT code. rev-vdW-DF2 made the structures and vibrations, from starts that learned potentials proposed, and r²SCAN+rVV10, optB88-vdW and RPBE are single points on those structures. optB88-vdW is close kin to rev-vdW-DF2, so their agreement shows little, and RPBE has no dispersion, so it binds large fragments too weakly. A star marks what is adsorbed. Each fragment is alone in its cell on a clean face, where a film that grows is crowded and rough. Energies are electronic, with no zero-point energy unless they say so. The slab is Mo99, with its lowest 45 atoms held, in a cell of 1.67 nm² by 25 Å, with a dipole correction. Its k-mesh is 2×2 shifted for structures and 2×2 shifted for energies, which are extrapolated from a Gaussian smearing of 0.2 eV. Each energy had a search for lower electronic states. rev-vdW-DF2's also tested for a magnet, and the other methods have spin only where it found one. Wavenumbers are with the slab held still, so by the reduced mass the stretch of a bond to one of its atoms is too low, by up to about half where that atom is much the lighter. Reactants and products are each at their lowest found, and apart, from runs that aren't among those timed here. Atoms count as bonded within 1.22 times the sum of their covalent radii plus 0.1 Å, and hollows of different stacking aren't told apart.", "search": "The learned potential PET-MAD began 64 scans, and refined the lowest, which it also tried at 24 other places. Another learned potential climbed from 32 copies of the lowest tops. DFT tried 1 of the lowest paths, and a lower one may exist. Moves between sites and conformers are taken to be faster than the step. One calculator jumped between all these structures, which is the likely cause of any warning on its trajectory's energy.", "known_errors": ["Against 15 barriers of small molecules on Ru, Rh, Ir and NiAl, derived from measurements (three are those of functionals that match molecular beams, one of them RPBE), the mean absolute error was 0.41 eV (46% of the mean size) in rev-vdW-DF2, 0.50 (55%) in r²SCAN+rVV10, 0.35 (39%) in optB88-vdW and 0.16 (18%) in RPBE. On average rev-vdW-DF2 put the 7 from the gas 0.56 eV (77%) too low, the 5 splittings on the surface 0.29 eV (31%) too low and the 3 recombinations 0.28 eV (22%) too high. In rev-vdW-DF2, 29 differences between them of over 0.2 eV (0.87 on average) were 58% off, and 86% had the right sign. So rev-vdW-DF2 missed our pass mark (0.2 eV and 25%, with differences under 50% off and 85% right in sign). RPBE met it. Trends between faces are barely tested. No measured case had a halogen, a precursor or a large ligand, or was on Mo or a silicide.", "In all 26 whole reactions that were checked against tabulated enthalpies (of metal halides, carbonyls and RuO₄), all four methods put the way from the gaseous precursor to the film too far uphill, by a mean 1.6 to 1.9 eV a molecule (47% to 57% of the mean size). Their spread doesn't show this error, and how it's shared among the steps is unknown.", "A random 162 steps were searched again on PET-MAD alone, about three times as hard and from another seed. In rev-vdW-DF2 its top was over 0.1 eV lower (about 14% of a typical barrier) in 24, and that much higher in 11. Only 10 of the lower ones were converged saddles that lead to the products, and those were at most 0.5 eV lower.", "As a test of the program alone, VASP made r²SCAN+rVV10 single points on the same structures for 1099 steps of smaller fragments without spin. Its barriers differed from our DFT code's by a mean 0.004 eV (0.6% of their mean size), and by at most 0.03."], "outcome": "On the lowest proposed path DFT couldn't converge this step's saddle, so the barrier is only an estimate, which may be too high or too low. The top is no stationary point: DFT relaxed it with its reacting coordinates held where PET-MAD's path was highest, and with springs on any other bond within the adsorbate that was about to part. Its distances from the slab were held too, as a first relaxation slid away from that point or was otherwise unsound. ", "reaction_energy_eV": {"rev-vdW-DF2": -0.65, "r²SCAN+rVV10": -0.71, "optB88-vdW": -0.6, "RPBE": -0.79, "range": "0.19 eV, 28% of their mean size (0.11 eV without RPBE)", "signs": "agree"}, "in_rev-vdW-DF2": {"apart": {"Mo(cyclo[C(CHCH3)CHCHCHCHCH])(PhEt)*": "Mo to 6 Mo; C to 2 Mo (×3); C to 1 Mo (×9)", "Mo(PhEt)*": "Mo to 6 Mo; C to 1 Mo (×3); H to 1 Mo; C to 2 Mo (×4)", "cyclo[C(CHCH3)CHCHCHCHCH]*": "C to 2 Mo (×3); C to 1 Mo (×4)"}, "at_the_top": {"bonds_to_the_slab_Å": {"Mo1–Mo(s)": [2.51, 2.52, 2.56, 2.69], "C9–Mo(s)": [2.27, 2.51], "C10–Mo(s)": [2.28, 2.5], "C12–Mo(s)": [2.33], "C18–Mo(s)": [2.29], "C24–Mo(s)": [2.28, 2.65], "C26–Mo(s)": [2.36], "C27–Mo(s)": [2.66], "C29–Mo(s)": [2.54], "C31–Mo(s)": [2.44], "C33–Mo(s)": [2.37], "C35–Mo(s)": [2.34, 2.5]}, "own_bonds_Å": {"C2–C6": 1.52, "C6–C9": 1.53, "C9–C10": 1.51, "C10–C12": 1.48, "Mo1–C14": 2.3, "C12–C14": 1.45, "Mo1–C16": 2.38, "C14–C16": 1.41, "C9–C18": 1.49, "C16–C18": 1.46, "C20–C24": 1.52, "C24–C26": 1.46, "C26–C27": 1.44, "C27–C29": 1.44, "C29–C31": 1.42, "C31–C33": 1.42, "C26–C35": 1.47, "C33–C35": 1.45}, "bader_charge_e": -1.99, "bader_charges_e": {"Mo1": 0.27, "C2": 0.0, "C6": 0.06, "C9": -0.26, "C10": -0.28, "C12": -0.2, "C14": -0.17, "C16": -0.15, "C18": -0.26, "C20": 0.01, "C24": -0.25, "C26": -0.12, "C27": -0.16, "C29": -0.12, "C31": -0.13, "C33": -0.14, "C35": -0.26}, "work_function_eV": {"clean": 4.46, "with_it": 3.58}, "d_band_centre_of_the_bonded_atoms_when_clean_eV": -0.19, "largest_move_of_a_slab_atom_Å": 0.31, "wavenumbers_cm-1": "27 58 71 76 87 90 108 122 133 138 141 157 175 182 223 229 247 252 258 283 287 311 344 351 377 388 419 476 487 507 519 532 552 581 589 650 671 680 691 726 749 755 762 783 812 828 833 855 883 899 917 931 949 961 963 968 975 1017 1031 1049 1053 1063 1083 1102 1107 1118 1147 1161 1221 1233 1242 1279 1294 1303 1314 1327 1343 1348 1352 1358 1390 1413 1416 1417 1428 1435 1437 1440 1444 2734 2812 2816 2867 2874 2889 2905 2909 2917 2965 2973 2988 2996 3022 3035 3049 3060 3071 3105"}}, "notes": ["Whatever has over nine atoms other than H is in a wider cell than the rest. Each energy is taken against its own cell's clean slab."], "doubts": ["Some of these results are doubtful; see the notes after them."], "notes_on_the_results": {"doubts": ["Mo(cyclo[C(CHCH3)CHCHCHCHCH])(PhEt)* has a ring that lies on the slab, and holds its Mo by only one carbon, so it's well on the way to splitting.", "Mo(PhEt)* has a ring that lies on the slab, and holds its Mo by only one carbon, so it's well on the way to splitting."]}, "run_times": ["a search for a fragment's poses with the learned potential PET-MAD (135 atoms): 3,515 s on 16 vCPUs (Intel Xeon).", "a search for a step's saddles with the learned potential PET-MAD (135 atoms): 7,584 s on 16 vCPUs (Intel Xeon).", "rev-vdW-DF2 search for a saddle and its ends in our DFT code, with the learned potential PET-MAD choosing the steps, 2 runs (135 atoms): 711 to 23,512 s each on 16 vCPUs (Intel Xeon).", "rev-vdW-DF2 relaxation of a slab in our DFT code (99 atoms): 82 s on 16 vCPUs (AMD EPYC).", "rev-vdW-DF2 single point on a slab in our DFT code, with a search for lower electronic states, 3 runs (99 to 135 atoms): 57 to 1,239 s each on 16 vCPUs (AMD EPYC, Intel Xeon).", "r²SCAN+rVV10 single point on a slab in our DFT code, with a search for lower electronic states, 2 runs (99 to 135 atoms): 197 to 300 s each on 16 vCPUs (AMD EPYC).", "optB88-vdW single point on a slab in our DFT code, with a search for lower electronic states, 2 runs (99 to 135 atoms): 90 to 108 s each on 16 vCPUs (AMD EPYC, Intel Xeon).", "RPBE single point on a slab in our DFT code, with a search for lower electronic states, 2 runs (99 to 135 atoms): 51 to 79 s each on 16 vCPUs (AMD EPYC, Intel Xeon).", "searches for saddles and their ends with a learned potential, and not DFT (135 atoms): 42 s on one shared H100.", "rev-vdW-DF2 relaxation of a held top in our DFT code, with the learned potential PET-MAD choosing the steps (135 atoms): 258 s on 16 vCPUs (AMD EPYC).", "rev-vdW-DF2 force constants of an adsorbate by finite differences in our DFT code, 6 runs (135 atoms): 1,067 to 5,941 s each on 16 vCPUs (AMD EPYC, Intel Xeon)."]}